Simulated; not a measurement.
{"formula": "CuAuAl", "space_group": "Ama2", "property": "electric field gradients and quadrupole couplings", "method": {"name": "r²SCAN", "program": "dft", "known_error": "These runs use's own PAW data, which differ from the ground state's."}, "notes": ["The gradients are for atoms at rest. Vzz is the tensor's principal value of largest size. A coupling is the size of eQVzz/h, for the isotope's tabulated quadrupole moment Q (Stone, IAEA, INDC(NDS)-0833, 2021).", "Spin–orbit coupling is left out, which can move the gradients at and beside Au. In our tests it moved some heavy elements' by next to nothing, and Bi's in Bi₂Se₃ by over half."], "caution": "Some of these results are doubtful; see the notes after them.", "values": {"sites": {"Cu": {"Vzz_1e21_V_per_m2": -2.71, "asymmetry": 0.02, "isotope": "63Cu", "quadrupole_coupling_size_MHz": 14.4, "highest_NQR_line_MHz": 7.2}, "Au": {"Vzz_1e21_V_per_m2": -19.5, "asymmetry": 0.02, "Vzz_axis": "along c (along its bonds to Al and Cu)", "isotope": "197Au", "quadrupole_coupling_size_MHz": 258, "highest_NQR_line_MHz": 129}, "Al": {"Vzz_1e21_V_per_m2": -0.63, "asymmetry": 0.54, "isotope": "27Al", "quadrupole_coupling_size_MHz": 2.23, "highest_NQR_line_MHz": 0.637}}}, "structure": {"cell": {"a": 4.507, "b": 4.635, "c": 8.249}, "sites": [["Cu", "4b", 0.25, 0.2025, 0], ["Au", "4b", 0.25, 0.2144, 0.3236], ["Al", "4b", 0.25, 0.2072, 0.6523]], "relaxed_in": "r²SCAN", "starting_structure": "a calculated one from the Alexandria database"}, "ground_state": {"method": "r²SCAN", "program": "dft", "energy_above_hull_meV_per_atom": 9, "magnetic_order": "none"}, "notes_on_the_results": {"notes": ["Among the atoms of Au, Vzz lies along 2 different directions.", "By Löwdin's projections in the DFT code, Au's d orbitals hold 9.62 electrons, and dxy + dx²−y² − (dxz + dyz)/2 − dz² is +0.02, with z along the axis of Vzz. These counts move charge from anions to cations, so they compare only between sites with like neighbours, and to about 0.03 electron. A positive imbalance makes Vzz more positive, but uneven p orbitals, which aren't counted, often outweigh it.", "The gradient at Au is less sure than the known error says. Those of linear gold(I) were 11 to 38% too small, and those of square-planar gold(III) up to 1.9 mm/s off, most of all where the measured one is near zero.", "At Cu and Al, a coarser mesh of k-points may change the gradient by up to a quarter, or by 0.04 × 10²¹ V/m² where it is small."]}, "run_times": {"this_property": ["r²SCAN single point with electric field gradients (6 atoms, 4,800 k-points): 51 s on 4 vCPUs (Intel Xeon).", "r²SCAN single point with electric field gradients on a coarser k-mesh as a check (6 atoms, 2,200 k-points): 64 s on 4 vCPUs (Intel Xeon).", "r²SCAN single point (6 atoms, 1,024 k-points): 34 s on 4 vCPUs (AMD EPYC).", "Together these used 9.9 vCPU-minutes."]}}